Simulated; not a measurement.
{"formula": "Mg7In2", "space_group": "P-31m", "property": "orbital make-up of the electronic states", "method": {"name": "r²SCAN, with Löwdin's projections of the states", "program": "our DFT code", "known_error": "In our tests on 61 crystals, our DFT code and VASP agreed within 0.05 eV on a centre and 1 point on a share nine times in ten, but another choice of orbitals often changes a share by 10 to 60% of itself, and typically moves a centre by 0.1 eV, or by 0.3 for an early metal's d and 0.7 for a metal's p."}, "notes": ["Our DFT code projects the states on free atoms' orbitals, made orthogonal by Löwdin's method, and our own script averages over energy, so counts and shares are approximate.", "A shell's centre is the mean energy of the middle 80% of its filled states, over all its element's atoms, and its marks are the means around their 10% and 90% points. Its count includes its share of the bonds, so a formally empty shell has one too.", "Energies are from the Fermi level, and states are counted down to −17 eV. A shell may have gaps between its marks, so its centre is a mean and needn't be a level. Weight in a distant band can pull a mark far out, and the centre too.", "Densities of states are of both spins, and are converged to about 5%, except beside narrow peaks and in dips. Those at the Fermi level are averaged over about 0.1 eV, so beside a steep edge they take in its tail.", "These states are calculated without spin–orbit coupling, which would split In 5p."], "caution": "Some of these results are doubtful; see the notes after them.", "values": {"filled_shells": {"In 5s": {"electrons_per_atom": 1.6, "centre_eV": -5.29, "lower_mark_eV": -8.2, "upper_mark_eV": -1.3}, "In 5p": {"electrons_per_atom": 3.0, "centre_eV": -2.91, "lower_mark_eV": -6.2, "upper_mark_eV": -0.6}}, "states_at_the_fermi_level_per_eV_per_atom": 0.33, "mean_states_per_eV_per_atom_in_ranges_from_the_fermi_level": {"−1.5 to 0 eV": 0.39, "−0.3 to 0 eV": 0.38, "0 to 0.3 eV": 0.35, "0 to 1.5 eV": 0.4}, "shares_at_the_fermi_level_percent": {"In 5p": 27, "In 5s": 6, "the rest": 67}, "states_at_the_fermi_level_per_eV_per_atom_of_its_element": {"In 5s": 0.089, "In 5p": 0.4}}, "structure": {"cell": {"a": 5.597, "c": 7.577}, "sites": [["Mg", "1a", 0, 0, 0], ["Mg", "6k", 0.3346, 0, 0.3317], ["In", "2c", "1/3", "2/3", 0]], "relaxed_in": "r²SCAN", "starting_structure": "a calculated one from the Alexandria database"}, "ground_state": {"method": "r²SCAN", "program": "our DFT code", "energy_above_hull_meV_per_atom": 49, "magnetic_order": "none"}, "notes_on_the_results": {"notes": ["Within 1.5 eV of the Fermi level the density of states, per eV and atom and averaged over about 0.1 eV, is highest (0.48) at +1.45 eV. Within 1.5 eV of the Fermi level it is lowest (0.31) at +0.05 eV.", "The rest of the states lies in shells that aren't named, such as most elements' outer s, or in no orbital, as between the atoms. At the Fermi level it is so large that the named shells are a poor description. Most metals' empty p shells aren't projected on, so their neighbours' counts and shares take in part of that weight."]}, "run_times": {"this_property": ["Our DFT code, r²SCAN single point with density of states (9 atoms, 320 k-points, 1,764-point k-mesh for the density of states): 13 s on 16 vCPUs (AMD EPYC)."]}}